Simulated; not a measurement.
{"formula": "BaNi2V2O8", "space_group": "R-3", "property": "lattice thermal conductivity", "of": {"temperature_K": 300}, "method": {"name": "the phonons' Boltzmann equation with three-phonon, four-phonon and isotope scattering but none by spins, and wave-like tunnelling between branches, on forces from r²SCAN+U", "program": "The DFT code, phono3py 4.13 and FourPhonon 1.3, with our own scripts for the force constants", "known_error": "In our test of r²SCAN near 300 K on 44 crystals that are bonded in three dimensions, it lay typically 13% above single crystals' measured values and 50% above polycrystals', and one in ten was off by a factor of 2. None of those was a metal or a magnet, or held hydrogen."}, "notes": ["The conductivity is a mean over directions, for the perfect lattice as it is at 0 K, whether or not that survives to this temperature.", "The force constants were fitted to the forces in 108 randomly displaced supercells, with Born charges found by perturbation theory with PBEsol+U, on the crystal as relaxed in that, with a U of 6.2 eV on Ni and 2.4 eV on V.", "The forces are those of the antiferromagnetic state that was calculated, at 0 K. Heat that the spins carry is left out, and so is their scattering of phonons. That scattering would lower the lattice's part, above all where the spins are disordered. In our test at 300 K, MnF₂, MnO and MnTe, and NiO and Fe₂O₃ with a U, came out at 0.7 to 1.4 times their measured conductivities, but Cr₂O₃ at 3.4 times.", "The strongest bonds set the cubic forces' share, which says little of a loosely held atom.", "The carriers' medians are weighted by the heat that each mode carries, and that of the free path needn't be the product of the other two. These medians follow whichever modes still carry the heat, so more scattering can raise them.", "The carriers' speed along a direction is only its part that way, and the figures that name no direction are of the mean.", "Branches are counted from the lowest at each wavevector.", "The phonons' mesh has 729 wavevectors, and a listed mode's share of the heat is that of all its equivalent wavevectors together. The modes nearest Γ also stand for the longer waves that the mesh misses, so their shares, and those of the lowest frequencies, depend on the mesh.", "Tunnelling between branches is in the conductivity, and is left out of the shares of the heat and of the medians.", "The grains' walls are taken to scatter every phonon. The values by axis within one grain have the bulk crystal's tunnelling.", "An element's sites are numbered in the order in which the structure lists them.", "The heat capacity and the diffusivity too are the vibrations' alone.", "Wavevectors q are in the reciprocal axes of the conventional cell.", "The remaining notes are on the crystal's structure and ground state.", "In our tests on oxides of divalent Mn or Ni, the gap in r²SCAN with a U was mostly too narrow, by up to 1.8 eV.", "r²SCAN+U can choose the wrong magnetic order, or give one to a crystal that really has none."], "values": {"conductivity_W_per_m_K": 3.6, "conductivity_by_axis_W_per_m_K": {"a": 4.4, "b": 4.4, "c": 2.0}, "isotopically_pure_conductivity_W_per_m_K": 3.6, "conductivity_in_100_nm_grains_W_per_m_K": 2.8, "conductivity_by_axis_within_one_100_nm_grain_W_per_m_K": {"a": 3.5, "b": 3.5, "c": 1.5}, "frequency_below_which_heat_is_carried_in_100_nm_grains_cm-1": {"50%": 79, "90%": 255}, "percent_of_heat_by_the_lowest_three_branches_in_100_nm_grains": 50, "lattice_thermal_diffusivity_mm2_per_s": 1.5, "isochoric_heat_capacity_MJ_per_m3_K": 2.46, "heat_carriers": {"median_free_path_nm": 20, "median_speed_km_per_s": 2.6, "median_lifetime_ps": 7.1, "percent_of_heat_capacity_that_carries_half_the_heat": 1.1}, "heat_carriers_along_the_best_direction": {"median_speed_km_per_s": 2.1, "median_lifetime_ps": 6.3, "percent_of_heat_capacity_that_carries_half_the_heat": 0.77}, "heat_carriers_along_the_worst_direction": {"median_speed_km_per_s": 1.9, "median_lifetime_ps": 11, "percent_of_heat_capacity_that_carries_half_the_heat": 0.33}, "frequency_below_which_heat_is_carried_cm-1": {"50%": 57, "90%": 215}, "percent_of_heat_by_frequency_cm-1": {"0 to 50": 34, "50 to 100": 30, "100 to 150": 16, "150 to 200": 8, "200 to 250": 4, "250 to 300": 1, "300 to 350": 2, "350 to 400": 2, "over 400": 3}, "percent_of_heat_by_branch": {"1": 21, "2": 20, "3": 20, "4": 3, "5": 7, "6": 9, "7 to 39": 20}, "modes_that_carry_the_most_heat": [{"branch": 3, "at": "q = (1/9, 0, 0)", "equivalent_wavevectors": 6, "frequency_cm-1": 50, "speed_km_per_s": 5.3, "lifetime_ps": 15, "percent_of_heat": 5.6}, {"branch": 2, "at": "q = (1/9, 0, 0)", "equivalent_wavevectors": 6, "frequency_cm-1": 28, "speed_km_per_s": 3.3, "lifetime_ps": 27, "percent_of_heat": 3.9}, {"branch": 2, "at": "q = (0, 1/9, 1/3)", "equivalent_wavevectors": 6, "frequency_cm-1": 29, "speed_km_per_s": 2.9, "lifetime_ps": 39, "percent_of_heat": 3.4}, {"branch": 1, "at": "q = (1/9, 0, 0)", "equivalent_wavevectors": 6, "frequency_cm-1": 26, "speed_km_per_s": 3.1, "lifetime_ps": 25, "percent_of_heat": 3.3}, {"branch": 3, "at": "q = (0, 1/9, 1/3)", "equivalent_wavevectors": 6, "frequency_cm-1": 57, "speed_km_per_s": 5.2, "lifetime_ps": 10, "percent_of_heat": 3.0}, {"branch": 3, "at": "q = (1/9, 0, 1/3)", "equivalent_wavevectors": 6, "frequency_cm-1": 53, "speed_km_per_s": 4.9, "lifetime_ps": 12, "percent_of_heat": 3.0}, {"branch": 1, "at": "q = (0, 1/9, 1/3)", "equivalent_wavevectors": 6, "frequency_cm-1": 26, "speed_km_per_s": 2.6, "lifetime_ps": 35, "percent_of_heat": 2.6}, {"branch": 3, "at": "q = (0, 0, 1/3)", "equivalent_wavevectors": 2, "frequency_cm-1": 19, "speed_km_per_s": 3.8, "lifetime_ps": 73, "percent_of_heat": 2.4}], "heat_capacity_weighted_anharmonic_linewidth_percent_of_frequency": 2.4, "cubic_forces_at_classical_thermal_displacements_percent_of_harmonic": 16, "four_phonon_percent_of_heat_carrying_phonons_scattering": 9, "tunnelling_percent_of_conductivity": 10}, "structure": {"cell": {"a": 5.021, "c": 22.638}, "sites": [["Ba", "3a", 0, 0, 0], ["Ni", "6c", 0, 0, 0.1694], ["V", "6c", 0, 0, 0.425], ["O", "6c", 0, 0, 0.3516], ["O", "18f", 0.0028, 0.3449, 0.781]], "relaxed_in": "r²SCAN+U (U = 2.4 eV on Ni and 1 eV on V)", "starting_structure": "a measured one from the Crystallography Open Database"}, "ground_state": {"method": "r²SCAN+U", "program": "dft", "energy_above_hull_meV_per_atom": 0, "magnetic_order": "antiferromagnetic"}, "notes_on_the_results": {"notes": ["The conductivity would be 10% higher without four-phonon scattering, and unchanged in the relaxation-time approximation.", "Our own correction for the longest sound waves, which phono3py's mesh samples poorly, gives 12% of the conductivity.", "Tunnelling isn't calculated again for the mean values without four-phonon scattering, with one isotope of each element and in grains, but is held at 0.34 W/(m K).", "By the fitted force constants, the lowest optical mode at Γ is 86 cm⁻¹, moving the atoms mostly perpendicular to c, with 70% of its kinetic energy on Ba and 14% on Ni; and the lowest mode of the waves that double the cell, at q = (0, 0, 3/2), is 61 cm⁻¹, moving the atoms mostly perpendicular to c, with 41% of its kinetic energy on Ni, 34% on O (32% on O2) and 25% on V.", "A separate calculation of its harmonic spectrum, by frozen waves, found no imaginary mode at its own wavevectors."]}, "run_times": {"this_property": ["Drawing of randomly displaced supercells: 1 s on 4 vCPUs (AMD EPYC).", "r²SCAN+U single point, 108 runs (spin-polarised): from 8 s (39 atoms, 2×2×2 k-mesh) to 52 s (65 atoms, 12 k-points) on 16 vCPUs (AMD EPYC), summing to 38 min.", "r²SCAN+U single point, 4 runs (39 atoms, 6 k-points, spin-polarised): 34 to 37 s each on 4 vCPUs (AMD EPYC), summing to 2.3 min.", "PBEsol+U single point, 2 runs (13 atoms, spin-polarised): 13 s (64 k-points) and 25 s (256 k-points) on 4 vCPUs (AMD EPYC).", "PBEsol+U relaxation (13 atoms, 64 k-points, spin-polarised, 7 steps): 24 s on 4 vCPUs (AMD EPYC).", "PBEsol+U single point with band energies, 3 runs (13 atoms, 256 k-points, spin-polarised): from 15 s (bands at 30 k-points) to 20 s (bands at 69 k-points) on 16 vCPUs (AMD EPYC), summing to 54 s.", "PBEsol+U DFPT permittivity and Born charges with their ground state (13 atoms, 64 k-points, 128-point k-mesh for the field's response in a reduced basis, 384-point k-mesh for the sum of the electric susceptibility, spin-polarised): 7.0 min on 16 vCPUs (AMD EPYC).", "phono3py and FourPhonon, phonon Boltzmann transport with three-phonon scattering and randomly sampled four-phonon processes, after a fit of force constants to given forces (13 atoms, 729 three-phonon q-points): 8.6 min on 16 vCPUs (Intel Xeon).", "Together these used 15 vCPU-hours."]}}